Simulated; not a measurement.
{"formula": "Ba2TeSe2", "space_group": "I4/mmm", "property": "spin–orbit splittings at the band edges", "method": {"name": "r²SCAN with spin–orbit coupling", "program": "dft", "known_error": "In our tests on 11 semiconductors with no atom heavier than tellurium, r²SCAN's split-off energies were typically 5% under the measured ones (in Carrier and Wei, arXiv:cond-mat/0403409), while its gaps are usually too narrow, and its spin splittings have had only one test against measurement (Sakano et al., arXiv:1205.3005)."}, "notes": ["The bands, and so the gap, were made self-consistent with spin–orbit coupling, with no atom moved.", "The crystal has an inversion, which with time reversal keeps every level twofold, so no band's spins are split.", "Coordinates of k are in the reciprocal axes of the conventional cell.", "The remaining notes are on the crystal's structure and ground state.", "The gap in r²SCAN+rVV10 is typically 20 to 30% too narrow, by our tests."], "values": {"r²SCAN_gap_without_the_coupling_eV": 1.54, "r²SCAN_gap_with_the_coupling_eV": 1.44, "valence_top_at": "Γ", "conduction_bottom_at": "zone-boundary point k = (0, 0, 1)", "valence_spin_splitting_meV": 0, "valence_spin_splitting_coefficient_α_eV_Å": 0, "conduction_spin_splitting_meV": 0, "conduction_spin_splitting_coefficient_α_eV_Å": 0}, "structure": {"cell": {"a": 4.527, "c": 16.624}, "sites": [["Ba", "4e", 0, 0, 0.3676], ["Te", "2a", 0, 0, 0], ["Se", "4e", 0, 0, 0.1709]], "relaxed_in": "r²SCAN+rVV10", "starting_structure": "a calculated one from the Alexandria database"}, "ground_state": {"method": "r²SCAN+rVV10", "program": "dft", "energy_above_hull_meV_per_atom": 30, "magnetic_order": "none"}, "notes_on_the_results": {"notes": ["Without the coupling, neither edge is a threefold level that lies clear of the other bands, so no split-off energy is given."]}, "run_times": {"this_property": ["r²SCAN single point, 2 runs (5 atoms): 6 s (75 k-points) and 6 s (243 k-points) on 4 vCPUs (AMD EPYC).", "r²SCAN single point with band energies, 3 runs (5 atoms, 75 k-points): from 7 s (bands at 16 k-points) to 11 s (bands at 56 k-points) on 4 vCPUs (AMD EPYC), summing to 25 s.", "r²SCAN+SOC single point with band energies (5 atoms, 75 k-points, with a search for the band edges over many further k-points): 8 s on 16 vCPUs (AMD EPYC).", "Together these used 4.6 vCPU-minutes."]}}